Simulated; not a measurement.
{"formula": "CaY5Au6", "space_group": "Cmmm", "property": "relaxed structure and formation energy", "method": {"name": "r²SCAN", "program": "our DFT code", "known_error": "On alloys and other crystals with few anions or none in our tests, it missed measured formation enthalpies by 0.05 eV per atom and volumes by 1.5% on average. Its competing phases and elements may have used any of our builds. Put on one zero, their energies agreed within 0.13 meV per atom in nine of ten, but about one magnetic run in fifty ended in another state."}, "notes": ["A learned potential took the relaxation's first steps, and DFT finished it. No distortion of lower symmetry was looked for, except any that an order of spins or orbitals brings, so the crystal may be unstable against one.", "The values with spin–orbit coupling rest on a further run, with no atom moved. All the others leave it out. In our tests on six compounds, our DFT code and VASP differed by 0.01 eV per atom on average in the coupling's effect on the formation energy.", "The hull is built from a list of measured and predicted phases of these elements, in the same method. Most of those were relaxed by a learned potential and then loosely by DFT, which in a few left the potential's cell as it was.", "In our tests the cohesive energies of 22 transition metals missed by 0.4 eV per atom on average, and a compound carries its elements' errors in proportion.", "The states at the Fermi level are averaged over about 0.1 eV.", "A label such as Y1 counts that element's sites, in the structure's order.", "The formation energy is relative to fcc Ca, hcp Y (ferromagnetic in r²SCAN, unlike the real metal; the moments lower that metal by about 40 meV per Y atom) and fcc Au.", "Our list of phases has no other structure of this formula, so none was compared."], "values": {"formation_energy_eV_per_atom": -0.905, "energy_above_hull_meV_per_atom": 35, "cohesive_energy_eV_per_atom": 4.51, "band_gap_eV": 0.0, "states_at_fermi_level_per_eV_per_atom": 0.54, "unenhanced_sommerfeld_coefficient_mJ_per_K2_per_mol_of_atoms": 1.28, "density_g_per_cm3": 9.99, "volume_Å3_per_atom": 23.08, "magnetic_order": "none", "formation_energy_with_spin_orbit_eV_per_atom": -0.933, "band_gap_with_spin_orbit_eV": 0.0, "states_at_fermi_level_with_spin_orbit_per_eV_per_atom": 0.52, "dimensions_of_bonding": 3, "is_polar": false, "nearest_neighbours_Å": {"Y–Au": 3.04, "Ca–Au": 3.16}, "neighbours": {"Ca": "8 Au (4 at 3.16 and 4 at 3.18 Å) and 6 Y (4 at 3.55 and 2 at 3.60 Å)", "Y1": "8 Au (4 at 3.05 and 4 at 3.16 Å), 4 Y at 3.58 Å and 2 Ca at 3.60 Å", "Y2": "8 Au (2 at 3.08, 4 at 3.12 and 2 at 3.13 Å), 2 Ca at 3.55 Å and 4 Y (2 at 3.60 and 2 at 3.64 Å)", "Y3": "8 Au (2 at 3.04, 2 at 3.05 and 4 at 3.10 Å) and 6 Y (2 at 3.58, 2 at 3.59 and 2 at 3.60 Å)", "Au1": "6 Y (4 at 3.05 and 2 at 3.13 Å), 2 Ca at 3.16 Å and 1 Au at 3.42 Å", "Au2": "7 Y at 3.04 to 3.16 Å, 1 Ca at 3.18 Å and 6 Au at 3.47 to 3.64 Å"}, "lowest_mixture_of_other_formulas": [{"formula": "YAu", "space_group": "Cmcm", "share_of_atoms": 0.833, "formation_energy_eV_per_atom": -0.957, "structure_is_from": "the Materials Project"}, {"formula": "CaAu", "space_group": "P2_1/m", "share_of_atoms": 0.167, "formation_energy_eV_per_atom": -0.853, "structure_is_by_analogy": true}], "energy_above_that_mixture_meV_per_atom": 35}, "structure": {"cell": {"a": 5.064, "b": 15.2, "c": 7.197}, "sites": [["Ca", "2a", 0, 0, 0], ["Y", "2d", 0, 0, 0.5], ["Y", "4i", 0, 0.3359, 0], ["Y", "4j", 0, 0.3339, 0.5], ["Au", "4l", 0, 0.5, 0.2626], ["Au", "8n", 0, 0.1719, 0.2522]], "relaxed_in": "r²SCAN", "before_relaxation": {"source": "a calculated one from the Alexandria database", "space_group": "Cmmm", "cell": {"a": 5.094, "b": 15.374, "c": 7.212}, "sites": [["Ca", "2a", 0, 0, 0], ["Y", "2d", 0, 0, 0.5], ["Y", "4i", 0, 0.3354, 0], ["Y", "4j", 0, 0.3342, 0.5], ["Au", "4l", 0, 0.5, 0.2598], ["Au", "8n", 0, 0.1711, 0.2527]]}}, "notes_on_the_results": {"notes": ["No lower state came from starting with parallel or opposed spins."]}, "run_times": {"relaxation_and_ground_state": ["The learned potential PET-MAD, first guess at the structure, which DFT may not use (12 atoms): 12 s on 4 vCPUs (AMD EPYC).", "Our DFT code, r²SCAN single point, 10 runs (12 atoms): from 14 s (144 k-points, light settings) to 45 s (144 k-points, spin-polarised, light settings) on 4 vCPUs (AMD EPYC), summing to 4.7 min.", "Our DFT code, r²SCAN single point (12 atoms, 320 k-points): 8 s on 16 vCPUs (AMD EPYC).", "Our DFT code, r²SCAN relaxation, 2 runs (12 atoms, 4 steps): 13 s (144 k-points) and 21 s (320 k-points) on 16 vCPUs (AMD EPYC).", "Our DFT code, r²SCAN single point with band energies (12 atoms, 160 k-points, bands at 152 k-points): 18 s on 16 vCPUs (AMD EPYC).", "Our DFT code, r²SCAN single point with density of states (12 atoms, 72 k-points, 576-point k-mesh for the density of states): 13 s on 16 vCPUs (AMD EPYC).", "Our DFT code, r²SCAN+SOC single point with density of states (12 atoms, 72 k-points, 576-point k-mesh for the density of states): 38 s on 16 vCPUs (AMD EPYC).", "Together these used 49 vCPU-minutes."]}}